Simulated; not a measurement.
{"formula": "CsNb4Br11", "space_group": "Pmma", "property": "point defect", "of": {"defect": "S on Br's site", "site": ["Br", "4j", 0.0873, 0.5, 0.2224]}, "method": {"name": "HSE06 supercell at one k-point, with the atoms held where r²SCAN+rVV10 left them after a search in PBEsol, and corrected for its size", "program": "VASP 6.6.1, with our DFT code for the band gap and the permittivities, and pydefect 0.10.1 for the correction"}, "notes": ["Only the nearest neighbours are listed, so longer bonds may be left out."], "caution": "Some of these results are doubtful; see the notes after them.", "values": {"host_band_gap_eV": 1.09, "stable_charges": null, "transition_levels": [{"charges": "0/-1", "above_valence_band_eV": null, "below_conduction_band_eV": null}]}, "structure": {"cell": {"a": 16.961, "b": 7.289, "c": 7.014}, "sites": [["Cs", "2e", 0.25, 0, 0.4954], ["Nb", "4g", 0, 0.2934, 0], ["Nb", "4j", 0.1388, 0.5, 0.8787], ["Br", "2f", 0.25, 0.5, 0.584], ["Br", "4i", 0.0849, 0, 0.1379], ["Br", "4j", 0.0873, 0.5, 0.2224], ["Br", "4k", 0.25, 0.2623, 0.0137], ["Br", "8l", 0.0778, 0.245, 0.6777]], "relaxed_in": "r²SCAN+rVV10", "starting_structure": "a measured one from the Crystallography Open Database"}, "ground_state": {"method": "r²SCAN+rVV10", "program": "our DFT code", "energy_above_hull_meV_per_atom": 0, "magnetic_order": "none"}, "notes_on_the_results": {"notes": ["Charges from +1 to −1 were calculated, in a supercell of 64 atoms whose images lie 10.1 Å apart. There, at one mean-value k-point, away from Γ, VASP relaxed ten defect structures with PBEsol, and then, with r²SCAN+rVV10, the best at each charge that the defect held. A relaxation stops, often at its first step in the second functional, once it is predicted to gain under 4 meV more in the first or 8 meV in the second, and that gain is counted. One that runs out of steps may have up to 50 meV left. The size correction (after Kumagai and Oba) uses a static permittivity of 6.5 to 9.9 by axis, from our DFT code's perturbation theory with r²SCAN. That functional gives this crystal a direct gap of only 0.51 eV, so the permittivity is a rough one, from a coarse k-mesh that avoids the points of high symmetry. Of three sites it is on the one that is lowest at a charge of −1, by 1.29 and 1.31 eV in PBEsol. Its other charges were started only there, and on another site its levels may differ. Of the five sites that Br has, only three were calculated.", "VASP then ran HSE06 on three of the defect's structures and on the perfect cell, with the atoms held. Those are the states that were stable in r²SCAN or might become so, and the hybrid hasn't tested any other charge. The valence-band top is the perfect cell's highest level, moved by r²SCAN's step from its k-point to the true top, and the gap of 1.1 eV is HSE06's by our DFT code.", "In a hybrid, at least one of this crystal's defects came out stable throughout the gap with its spin spread over many atoms. So the host's own atoms probably take moments in any cell that has spin, which then lies far too low beside those that were run without it. No charge or level here is settled.", "As the Fermi level rises through the gap, the defect's charge seems to go from 0 to −1. (0/−1) isn't settled, and came out 0.93 eV above the valence-band top and 0.17 eV below the conduction-band bottom. No positive state was found to be stable in the gap (though the crossing (+1/0) lies only 0.07 eV inside the valence band).", "Counting from the valence-band top, the study from r²SCAN+rVV10's energies, in the same gap, has (+1/0) at 0.05 eV; (0/−1) at 0.88 eV.", "At a charge of −1, it has 3 Nb at 2.39 to 2.44 Å, where Br had 3 Nb at 2.56 to 2.63 Å. At a charge of 0, with one unpaired electron and 77% of the atoms' spin on two Nb, it has 3 Nb at 2.39 to 2.44 Å, where Br had 3 Nb at 2.56 to 2.63 Å, and lies 0.3 Å off the site.", "The remaining notes are on the crystal's structure and ground state.", "In r²SCAN+rVV10, a gap as narrow as this crystal's is often half the real one, or less."], "on_the_method": {"known_error": "Only two deep acceptors' levels were checked, which were 0.06 and 0.13 eV deeper than measured."}}, "run_times": {"this_property": ["Our DFT code, r²SCAN single point (32 atoms, 12 k-points): 16 s on 4 vCPUs (AMD EPYC).", "Our DFT code, r²SCAN single point (32 atoms, 60 k-points): 17 s on 16 vCPUs (AMD EPYC).", "Our DFT code, r²SCAN single point with band energies, 3 runs (32 atoms): from 9 s (24 k-points, bands at 4 k-points) to 27 s (36 k-points, bands at 39 k-points) on 16 vCPUs (AMD EPYC), summing to 58 s.", "Our DFT code, HSE06 single point with band energies (32 atoms, 12 k-points, bands at 2 k-points): 3.6 min on 32 vCPUs (AMD EPYC).", "Our DFT code, r²SCAN DFPT permittivity and Born charges with their ground state (32 atoms, 12 k-points): 12 min on 16 vCPUs (Intel Xeon).", "Our DFT code, r²SCAN DFPT Γ-point phonons with their ground state (32 atoms, 12 k-points): 86 min on 16 vCPUs (AMD EPYC).", "pydefect, finite-size charge corrections, 12 runs: 2 to 3 s each on 4 vCPUs, summing to 29 s.", "Its runs, timed or not, include those on the perfect crystal, and the semilocal search for the defect's structures."]}}